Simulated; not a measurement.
{"material": "P6/mmm ThNi₂(10-10) on Pnma SrRuO₃(010)", "family": "joints between two conductors", "design": {"substrate": "SrRuO3", "film": "ThNi2", "fit": 1}, "method": "One abrupt interface between two stoichiometric slabs in vacuum, at 0 K, with the film strained to the substrate. Each crystal was relaxed beforehand in r²SCAN+rVV10 in VASP. The learned potential PET-MAD ranked its faces and endings, and with D3 chose the arrangement, and but for a ferromagnet set the film's thinning and inner displacements and each slab's far face, which DFT holds as they are. r²SCAN+rVV10 in our DFT code (PAW, 480 eV, dipole correction) relaxed up to 6 Å on each side of the interface, and the same atoms of each slab alone, for up to three pairs of endings. The values are those of the pair with the highest work of separation less what its two cuts cost in the potential.", "check_against_measurements": {"summary": "The works were compared with published values for 30 pairs. The 6 pairs of solid elements, whose values rest on estimated surface energies, were 0.27 J/m² off (root mean square), but the 24 of a metal on a carbide, nitride or boride, mostly measured as liquid drops and then raised by 28% (the median by which the solid metals' calculated surface energies exceed their liquids' measured surface tensions), were 1.3 J/m² too high on average, and their differences hardly beat predicting none (1.15 against 1.26 J/m²). The work functions of 41 faces, nearly all of elements, were 0.31 eV off, and 0.11 eV too low on average. Works between other compounds, and the distance, are unchecked. About a fifth of the library was added after this comparison: most of its magnets, ordered alloys and semimetals, every crystal of over 24 atoms, and those with Pr, Nd or a noble gas.", "properties": {"work of separation": {"bar": "missed, with an error in a change of 1.18 J/m², against a bar of 0.45 and 1.44 for predicting no change", "least_change_taken_as_resolved": "1.45 J/m²"}, "contact potential": {"bar": "missed, with an error in a change of 0.41 eV, against a bar of 0.30 and 0.82 for predicting no change", "least_change_taken_as_resolved": "0.45 eV"}}}, "warnings": ["Nothing tests whether the two crystals would react, or whether this interface could be grown. Other faces, endings or oxygen contents can give very different values."], "substrate": {"formula": "SrRuO3", "space_group": "Pnma", "lattice_lengths_A": [5.531, 7.848, 5.568], "face": "(010)", "cells_in_the_ending": 1, "outer_planes_before_relaxing": "Ru₂O₂, O₂ at 0.5 Å, Sr₂O₂ at 2.2 Å", "bare_work_function_eV": 4.78}, "film": {"formula": "ThNi2", "space_group": "P6/mmm", "lattice_lengths_A": [4.066, 4.066, 3.759], "face": "(10-10)", "cells_in_the_ending": 1, "outer_planes_before_relaxing": "Th, Ni at 1.2 Å, Ni at 2.3 Å", "bare_work_function_eV": 3.1}, "fit": "2 cells of ThNi₂(10-10) on 1 of SrRuO₃(010), with [1-21-3] along [100], in 30.8 Å² and 54 atoms; the film is strained by +4.4% and −3.5% in the plane and +0.7% along its normal", "values": {"work_of_separation_J_per_m2": 5.88, "shortest_distance_across_A": 2.21, "contact_potential_eV": -1.68}, "standard_errors": {}, "definitions": {"work_of_separation_J_per_m2": "The energy to part the interface into two relaxed slabs, with the film still strained.", "shortest_distance_across_A": "The shortest distance between an atom of the substrate and one of the film.", "contact_potential_eV": "The film's work function less the substrate's, on the bare faces that join."}, "search": ["the learned potential PET-MAD, with D3's dispersion, relaxed 48 placings of 6 pairs of endings, and has a work of separation of 5.81 J/m² for this one", "SrRuO₃ ends, before relaxing and in one cell of its face, in Ru₂O₂, O₂ at 0.5 Å, Sr₂O₂ at 2.2 Å", "ThNi₂ ends, before relaxing and in one cell of its face, in Th, Ni at 1.2 Å, Ni at 2.3 Å", "in the search, ferromagnetic SrRuO₃ kept its bulk's structure throughout"], "other_endings": [], "bonding": "shortest distance across 2.21 Å (Th–O, the film's atom first); contacts within 1.17 times their covalent radii and 0.7 Å of both atoms' shortest: Th–O 19.5 per nm² at 2.21–2.74 Å, Ni–Ru 6.5 per nm² at 2.52 Å", "structure": {"cell_A": [[5.532, 0.0, 0.0], [0.0, 5.568, 0.0], [0.0, 0.0, 38.4]], "symbols": "Sr Sr O O O O Ru Ru O O Sr Sr O O O O Ru Ru O O Sr Sr O O O O Ru Ru O O Ni Ni Th Ni Ni Th Ni Ni Th Ni Ni Th Ni Ni Th Ni Ni Th Ni Ni Th Ni Ni Th", "substrate_atoms": 30, "positions_from_the_learned_potential_A": [[5.41, 2.77, 7.2], [2.64, 0.02, 7.2], [2.79, 3.09, 7.2], [0.02, 5.26, 7.2], [3.99, 1.23, 8.93], [1.22, 1.55, 8.93], [0.0, 0.0, 9.16], [2.77, 2.78, 9.16], [1.54, 4.34, 9.38], [4.31, 4.01, 9.38], [0.12, 2.8, 11.12], [2.89, 5.55, 11.12], [2.75, 2.48, 11.12], [5.51, 0.31, 11.12], [4.31, 4.01, 12.86], [1.54, 4.34, 12.86], [2.77, 2.78, 13.08], [0.0, 0.0, 13.08], [1.22, 1.55, 13.31], [3.99, 1.23, 13.31], [5.41, 2.77, 15.05], [2.64, 0.02, 15.05], [2.79, 3.09, 15.05], [0.02, 5.26, 15.05], [3.99, 1.23, 16.78], [1.22, 1.55, 16.78], [0.0, 0.0, 17.01], [2.77, 2.78, 17.01], [1.54, 4.34, 17.23], [4.31, 4.01, 17.23], [2.93, 2.82, 31.2], [4.31, 1.43, 30.12], [4.31, 4.21, 29.21], [1.54, 4.21, 27.84], [2.92, 2.82, 26.72], [0.16, 2.82, 25.59], [2.93, 2.82, 24.43], [4.31, 1.43, 23.25], [4.3, 4.21, 22.02], [1.52, 4.2, 20.92], [2.87, 2.74, 19.68], [2.94, 0.03, 18.57], [0.16, 0.04, 31.2], [1.55, 4.21, 30.12], [1.54, 1.43, 29.21], [4.31, 1.43, 27.84], [0.15, 0.03, 26.72], [2.92, 0.04, 25.59], [0.16, 0.04, 24.43], [1.55, 4.21, 23.23], [1.54, 1.43, 22.02], [4.3, 1.43, 20.96], [0.13, 0.05, 19.68], [0.17, 2.76, 18.57]], "relaxed_positions_A": [[5.41, 2.77, 7.2], [2.64, 0.02, 7.2], [2.79, 3.09, 7.2], [0.02, 5.26, 7.2], [3.99, 1.23, 8.93], [1.22, 1.55, 8.93], [0.0, 0.0, 9.16], [2.77, 2.78, 9.16], [1.54, 4.34, 9.38], [4.31, 4.01, 9.38], [0.12, 2.8, 11.12], [2.89, 5.55, 11.12], [2.75, 2.48, 11.12], [5.51, 0.31, 11.12], [4.3, 4.03, 12.84], [1.53, 4.33, 12.85], [2.76, 2.78, 13.08], [-0.0, 0.01, 13.08], [1.23, 1.55, 13.27], [3.99, 1.24, 13.27], [5.41, 2.8, 14.95], [2.64, -0.01, 14.95], [2.79, 3.03, 15.0], [0.02, 5.32, 15.0], [3.89, 1.11, 16.9], [1.11, 1.69, 16.89], [0.03, 0.02, 17.27], [2.79, 2.76, 17.27], [1.69, 4.46, 17.11], [4.46, 3.89, 17.13], [2.93, 2.82, 31.35], [4.31, 1.43, 30.27], [4.31, 4.21, 29.36], [1.54, 4.22, 27.99], [2.92, 2.82, 26.87], [0.16, 2.82, 25.74], [2.93, 2.82, 24.58], [4.3, 1.42, 23.36], [4.3, 4.2, 22.19], [1.53, 4.2, 21.04], [2.89, 2.77, 19.78], [2.9, 0.0, 18.61], [0.16, 0.04, 31.35], [1.55, 4.21, 30.27], [1.55, 1.43, 29.36], [4.31, 1.43, 27.99], [0.16, 0.04, 26.87], [2.93, 0.04, 25.74], [0.16, 0.04, 24.58], [1.55, 4.22, 23.35], [1.53, 1.42, 22.2], [4.28, 1.4, 21.06], [0.13, 0.02, 19.78], [0.14, 2.78, 18.61]], "largest_force_eV_per_A": 0.041}, "run_times": ["structure search with the learned potential PET-MAD and D3 (54 atoms): 223 s on 16 vCPUs (AMD EPYC).", "r²SCAN+rVV10 relaxation of a slab in our DFT code, 3 runs (24 to 54 atoms): 43 to 563 s each on 16 vCPUs (AMD EPYC).", "r²SCAN+rVV10 single point of a slab in our DFT code, 3 runs (24 to 54 atoms): 23 to 229 s each on 16 vCPUs (AMD EPYC, Intel Xeon)."]}